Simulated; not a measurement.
{"formula": "Li4Dy3YS8", "space_group": "R-3m", "property": "relaxed structure and formation energy", "method": {"name": "r²SCAN", "program": "our DFT code", "known_error": "On compounds of trivalent lanthanides with 4f in the core in our tests, it missed measured volumes by 1.5% and five formation enthalpies by 0.1 eV per atom on average. Its competing phases and elements may have used any of our builds. Put on one zero, their energies agreed within 0.13 meV per atom in nine of ten, but about one magnetic run in fifty ended in another state."}, "notes": ["A learned potential took the relaxation's first steps, and DFT finished it. No distortion of lower symmetry was looked for, except any that an order of spins or orbitals brings, so the crystal may be unstable against one.", "The hull is built from a list of measured and predicted phases of these elements, in the same method. Most of those were relaxed by a learned potential and then loosely by DFT, which in a few left the potential's cell as it was.", "A label such as Li1 counts that element's sites, in the structure's order.", "The formation energy is relative to bcc Li, hcp Dy (taken without spin, though weak 5d moments would lower that metal by about 20 meV per atom in r²SCAN with 4f frozen), hcp Y (ferromagnetic in r²SCAN, unlike the real metal; the moments lower that metal by about 40 meV per Y atom) and orthorhombic S₈.", "Our list of phases has no other structure of this formula, so none was compared.", "Dy is calculated as trivalent, with its 4f electrons held in the core, so their moment and levels are left out. Its PAW file is pslibrary's, regenerated with an added f projector that was set by agreement with VASP.", "Holding 4f in the core leaves false steps in formation energy from one lanthanide to the next. The energy above the hull mostly cancels these steps. A frozen 4f shell overstates the lanthanides' contraction. In our r²SCAN tests against measured cells, insulators' volumes were typically 2% too large with Pr or Nd and 1 to 2% too small with Dy to Tm, against 0.5% too large with Y, La or Lu.", "The gap in r²SCAN is usually too narrow, but the 4f levels that are left out, above all Pr's and Tb's, can really lie inside a wide gap, and make the real one narrower still."], "caution": "Some of these results are doubtful; see the notes after them.", "structure": {"cell": {"a": 7.809, "c": 18.514}, "sites": [["Li", "3a", 0, 0, 0], ["Li", "9e", 0.5, 0, 0], ["Dy", "9d", 0.5, 0, 0.5], ["Y", "3b", 0, 0, 0.5], ["S", "6c", 0, 0, 0.2498], ["S", "18h", 0.1665, 0.8335, 0.0835]], "relaxed_in": "r²SCAN", "before_relaxation": {"source": "a calculated one from the Alexandria database", "space_group": "R-3m", "cell": {"a": 7.828, "c": 18.537}, "sites": [["Li", "3a", 0, 0, 0], ["Li", "9e", 0.5, 0, 0], ["Dy", "9d", 0.5, 0, 0.5], ["Y", "3b", 0, 0, 0.5], ["S", "6c", 0, 0, 0.2501], ["S", "18h", 0.1665, 0.8335, 0.0831]]}}, "values": {"formation_energy_eV_per_atom": -2.125, "energy_above_hull_meV_per_atom": 0, "band_gap_eV": 2.34, "density_g_per_cm3": 4.38, "volume_Å3_per_atom": 20.37, "magnetic_order_without_4f_moments": "none", "dimensions_of_bonding": 3, "is_polar": false, "nearest_neighbours_Å": {"Dy–S": 2.73, "Li–S": 2.73, "Y–S": 2.73}, "neighbours": {"Li1": "6 S at 2.73 Å [LiS₆ octahedron]", "Li2": "6 S at 2.73 Å [LiS₆ octahedron]", "Dy": "6 S at 2.73 Å [DyS₆ octahedron]", "Y": "6 S at 2.73 Å [YS₆ octahedron]", "S1": "3 Dy at 2.73 Å and 3 Li at 2.73 Å", "S2": "2 Dy at 2.73 Å, 3 Li at 2.73 Å and 1 Y at 2.73 Å"}, "shortest_distances_of_other_pairs_Å": {"Li–Dy": 3.82, "Li–Y": 3.82, "Li–Li": 3.9, "Dy–Dy": 3.9, "Dy–Y": 3.9}, "lowest_mixture_of_other_formulas": [{"formula": "LiDyS2", "space_group": "R-3m", "share_of_atoms": 0.75, "formation_energy_eV_per_atom": -2.126, "structure_is_from": "the Materials Project"}, {"formula": "LiYS2", "space_group": "R-3m", "share_of_atoms": 0.25, "formation_energy_eV_per_atom": -2.123, "structure_is_from": "the Materials Project"}], "energy_above_that_mixture_meV_per_atom": 0}, "notes_on_the_results": {"notes": ["Through its 6 S, Li1 shares edges with 6 Li and 6 Dy, and corners with 6 Y. Through its 6 S, Li2 shares edges with 6 Li, 4 Dy and 2 Y, and corners with 6 Dy. Through its 6 S, Dy shares edges with 6 Li, 4 Dy and 2 Y, and corners with 6 Li. Through its 6 S, Y shares edges with 6 Li and 6 Dy, and corners with 6 Li.", "No moments survive from a start with parallel spins.", "Whether the band gap is direct is left open, since the calculated cell is nearly 4 copies of a smaller one, whose bands it folds together."]}, "run_times": {"relaxation_and_ground_state": ["The learned potential PET-OMat, first guess at the structure, which DFT may not use (16 atoms): 6 s on 4 vCPUs (Intel Xeon).", "Our DFT code, r²SCAN single point, 2 runs (16 atoms): 14 s (5×5×5 k-mesh) and 20 s (3×3×3 k-mesh, spin-polarised) on 4 vCPUs (Intel Xeon).", "Our DFT code, r²SCAN relaxation (16 atoms, 3×3×3 k-mesh, 6 steps): 12 s on 4 vCPUs (Intel Xeon).", "Our DFT code, r²SCAN single point with band energies, 4 runs (16 atoms, 3×3×3 k-mesh): from 10 s (bands at 11 k-points) to 23 s (bands at 39 k-points) on 4 vCPUs (Intel Xeon), summing to 66 s.", "Together these used 7.9 vCPU-minutes."]}}